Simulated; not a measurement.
{"formula": "La2IrCu", "space_group": "P2_1/m", "property": "relaxed structure and formation energy", "method": {"name": "r²SCAN", "program": "dft", "known_error": "On alloys and other crystals with few anions or none in our tests, it missed measured formation enthalpies by 0.05 eV per atom and volumes by 1.5% on average. Its competing phases and elements may have used any of our builds. Put on one zero, their energies agreed within 0.13 meV per atom in nine of ten, but about one magnetic run in fifty ended in another state."}, "notes": ["A learned potential took the relaxation's first steps, and DFT finished it. No distortion of lower symmetry was looked for, except any that an order of spins or orbitals brings, so the crystal may be unstable against one.", "The values with spin–orbit coupling rest on a further run, with no atom moved. All the others leave it out.", "The hull is built from a list of measured and predicted phases of these elements, in the same method. Most of those were relaxed by a learned potential and then loosely by DFT, which in a few left the potential's cell as it was.", "In our tests the cohesive energies of 22 transition metals missed by 0.4 eV per atom on average, and a compound carries its elements' errors in proportion.", "The states at the Fermi level are averaged over about 0.1 eV.", "A label such as La1 counts that element's sites, in the structure's order.", "The formation energy is relative to double hcp La, fcc Ir and fcc Cu."], "values": {"formation_energy_eV_per_atom": -0.54, "energy_above_hull_meV_per_atom": 1, "cohesive_energy_eV_per_atom": 5.26, "band_gap_eV": 0.0, "states_at_fermi_level_per_eV_per_atom": 0.74, "unenhanced_sommerfeld_coefficient_mJ_per_K2_per_mol_of_atoms": 1.75, "density_g_per_cm3": 9.06, "volume_Å3_per_atom": 24.46, "magnetic_order": "none", "formation_energy_with_spin_orbit_eV_per_atom": -0.53, "band_gap_with_spin_orbit_eV": 0.0, "states_at_fermi_level_with_spin_orbit_per_eV_per_atom": 0.7, "dimensions_of_bonding": 3, "is_polar": false, "nearest_neighbours_Å": {"Ir–Cu": 2.79, "La–Ir": 2.98}, "neighbours": {"La1": "4 Ir (2 at 3.02, 1 at 3.12 and 1 at 3.22 Å), 3 Cu (1 at 3.03 and 2 at 3.11 Å) and 7 La at 3.79 to 3.89 Å", "La2": "3 Ir (2 at 2.98 and 1 at 3.09 Å), 4 Cu (1 at 3.03, 2 at 3.09 and 1 at 3.24 Å) and 8 La at 3.69 to 4.13 Å", "Ir": "2 Cu at 2.79 Å and 7 La at 2.98 to 3.22 Å", "Cu": "2 Ir at 2.79 Å and 7 La at 3.03 to 3.24 Å"}, "lowest_mixture_of_other_formulas": [{"formula": "La5Ir3", "space_group": "P4/ncc", "share_of_atoms": 0.667, "formation_energy_eV_per_atom": -0.729, "structure_is_from": "the Materials Project"}, {"formula": "LaCu2", "space_group": "P6/mmm", "share_of_atoms": 0.167, "formation_energy_eV_per_atom": -0.195, "structure_is_from": "the Materials Project"}, {"formula": "LaCu5", "space_group": "P6/mmm", "share_of_atoms": 0.167, "formation_energy_eV_per_atom": -0.137, "structure_is_from": "the Materials Project"}], "energy_above_that_mixture_meV_per_atom": 1}, "structure": {"cell": {"a": 5.915, "b": 4.419, "c": 7.993, "beta": 110.52}, "sites": [["La", "2e", 0.2224, 0.25, 0.4394], ["La", "2e", 0.2332, 0.25, 0.9256], ["Ir", "2e", 0.6587, 0.25, 0.286], ["Cu", "2e", 0.6485, 0.25, 0.7869]], "relaxed_in": "r²SCAN", "before_relaxation": {"source": "a calculated one from the Open Quantum Materials Database", "space_group": "P2_1/m", "cell": {"a": 5.899, "b": 4.447, "c": 7.987, "beta": 110.34}, "sites": [["La", "2e", 0.2219, 0.25, 0.4387], ["La", "2e", 0.2333, 0.25, 0.9261], ["Ir", "2e", 0.6599, 0.25, 0.2865], ["Cu", "2e", 0.6508, 0.25, 0.7869]]}}, "notes_on_the_results": {"notes": ["Learned potentials relaxed some other structures of this formula and put them higher, and DFT didn't calculate them. The nearest is in space group Fm-3m, and is estimated to lie about 85 meV per atom higher.", "The relaxed crystal is itself among the listed phases, one from OQMD.", "No lower state came from starting with parallel or opposed spins."]}, "run_times": {"relaxation_and_ground_state": ["The learned potential PET-MAD, first guess at the structure, which DFT may not use (8 atoms): 16 s on 4 vCPUs (AMD EPYC).", "r²SCAN single point, 12 runs: from 8 s (8 atoms, 200 k-points, light settings) to 86 s (8 atoms, 490 k-points) on 4 vCPUs, summing to 6.9 min.", "r²SCAN relaxation (8 atoms, 200 k-points, 6 steps): 43 s on 4 vCPUs (Intel Xeon Platinum 8488C).", "r²SCAN single point with band energies (8 atoms, 240 k-points, bands at 324 k-points): 35 s on 4 vCPUs (AMD EPYC 9R45).", "r²SCAN single point with density of states (8 atoms, 96 k-points, 768-point k-mesh for the density of states): 22 s on 4 vCPUs (Intel Xeon 6975P-C).", "r²SCAN+SOC single point with density of states (8 atoms, 96 k-points, 768-point k-mesh for the density of states): 2.0 min on 4 vCPUs (Intel Xeon 6975P-C).", "Together these used 43 vCPU-minutes."]}}